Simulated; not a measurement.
{"formula": "Hf3Zr3IrBi2", "space_group": "P-62m", "property": "relaxed structure and formation energy", "method": {"name": "r²SCAN", "program": "our DFT code", "known_error": "On compounds other than oxides and halides in our tests, it missed measured formation enthalpies by 0.06 eV per atom and volumes by 1.6% on average. Its competing phases and elements may have used any of our builds. Put on one zero, their energies agreed within 0.13 meV per atom in nine of ten, but about one magnetic run in fifty ended in another state."}, "notes": ["A learned potential took the relaxation's first steps, and DFT finished it. No distortion of lower symmetry was looked for, except any that an order of spins or orbitals brings, so the crystal may be unstable against one.", "The values with spin–orbit coupling rest on a further run, with no atom moved. All the others leave it out. In our tests on six compounds, our DFT code and VASP differed by 0.01 eV per atom on average in the coupling's effect on the formation energy.", "The hull is built from a list of measured and predicted phases of these elements, in the same method. Most of those were relaxed by a learned potential and then loosely by DFT, which in a few left the potential's cell as it was.", "In our tests the cohesive energies of 22 transition metals missed by 0.4 eV per atom on average, and a compound carries its elements' errors in proportion.", "Without spin–orbit coupling, which lowers free atoms of Tl, Pb, Bi and Po, the cohesive energy is too high.", "The states at the Fermi level are averaged over about 0.1 eV.", "The formation energy is relative to hcp Hf, ω-Zr (lower in r²SCAN than its usual form), fcc Ir and rhombohedral Bi.", "Our list of phases has no other structure of this formula, so none was compared."], "structure": {"cell": {"a": 7.927, "c": 3.685}, "sites": [["Hf", "3f", 0.2427, 0, 0], ["Zr", "3g", 0.6021, 0, 0.5], ["Ir", "1b", 0, 0, 0.5], ["Bi", "2c", "1/3", "2/3", 0]], "relaxed_in": "r²SCAN", "before_relaxation": {"source": "a calculated one from the Open Quantum Materials Database", "space_group": "P-62m", "cell": {"a": 7.967, "c": 3.676}, "sites": [["Hf", "3f", 0.2432, 0, 0], ["Zr", "3g", 0.6042, 0, 0.5], ["Ir", "1b", 0, 0, 0.5], ["Bi", "2c", "1/3", "2/3", 0]]}}, "values": {"formation_energy_eV_per_atom": -0.55, "energy_above_hull_meV_per_atom": 0, "cohesive_energy_eV_per_atom": 5.87, "band_gap_eV": 0.0, "states_at_fermi_level_per_eV_per_atom": 0.59, "unenhanced_sommerfeld_coefficient_mJ_per_K2_per_mol_of_atoms": 1.38, "density_g_per_cm3": 11.75, "volume_Å3_per_atom": 22.28, "magnetic_order": "none", "formation_energy_with_spin_orbit_eV_per_atom": -0.533, "band_gap_with_spin_orbit_eV": 0.0, "states_at_fermi_level_with_spin_orbit_per_eV_per_atom": 0.59, "dimensions_of_bonding": 3, "is_polar": false, "nearest_neighbours_Å": {"Hf–Ir": 2.66, "Zr–Bi": 3.05}, "neighbours": {"Hf": "2 Ir at 2.66 Å (88° apart), 2 Bi at 3.07 Å, 6 Zr (4 at 3.31 and 2 at 3.39 Å) and 4 Hf (2 at 3.33 and 2 at 3.69 Å)", "Zr": "4 Bi at 3.05 Å, 1 Ir at 3.15 Å, 6 Hf (4 at 3.31 and 2 at 3.39 Å) and 2 Zr at 3.69 Å", "Ir": "6 Hf at 2.66 Å and 3 Zr at 3.15 Å", "Bi": "6 Zr at 3.05 Å and 3 Hf at 3.07 Å"}, "shortest_distances_of_other_pairs_Å": {"Ir–Ir": 3.69, "Bi–Bi": 3.69}, "lowest_mixture_of_other_formulas": [{"formula": "Zr10Bi7", "space_group": "P-31m", "share_of_atoms": 0.472, "formation_energy_eV_per_atom": -0.463, "structure_is_by_analogy": true}, {"formula": "Hf2Ir", "space_group": "Pnma", "share_of_atoms": 0.333, "formation_energy_eV_per_atom": -0.812, "structure_is_from": "OQMD"}, {"formula": "Hf", "share_of_atoms": 0.111}, {"formula": "Zr2Bi", "space_group": "I4/mmm", "share_of_atoms": 0.083, "formation_energy_eV_per_atom": -0.416, "structure_is_by_analogy": true}], "energy_above_that_mixture_meV_per_atom": -26}, "notes_on_the_results": {"notes": ["The relaxed crystal is itself among the listed phases, one from OQMD.", "No lower state came from starting with parallel or opposed spins."]}, "run_times": {"relaxation_and_ground_state": ["The learned potential PET-MAD, first guess at the structure, which DFT may not use (9 atoms): 15 s on 4 vCPUs (Intel Xeon).", "Our DFT code, r²SCAN single point, 8 runs (9 atoms): from 12 s (250 k-points, light settings) to 54 s (250 k-points, spin-polarised, light settings) on 4 vCPUs (AMD EPYC), summing to 4.0 min.", "Our DFT code, r²SCAN single point, 4 runs (18 atoms, spin-polarised, light settings): from 20 s (5×5×5 k-mesh) to 64 s (180 k-points) on 16 vCPUs (AMD EPYC), summing to 2.8 min.", "Our DFT code, r²SCAN relaxation (9 atoms, 250 k-points, 6 steps): 26 s on 4 vCPUs (AMD EPYC).", "Our DFT code, r²SCAN single point with band energies (9 atoms, 275 k-points, bands at 132 k-points): 17 s on 16 vCPUs (AMD EPYC).", "Our DFT code, r²SCAN single point with density of states (9 atoms, 128 k-points, 1,024-point k-mesh for the density of states): 38 s on 4 vCPUs (AMD EPYC).", "Our DFT code, r²SCAN+SOC single point with density of states (9 atoms, 128 k-points, 1,024-point k-mesh for the density of states): 34 s on 16 vCPUs (AMD EPYC).", "Together these used 80 vCPU-minutes."]}}